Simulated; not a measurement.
{"formula": "Na2CdSnS4", "space_group": "I-4", "property": "the band gap in LAK, TASK, mTASK or HLE17, semilocal stand-ins for a hybrid", "method": {"name": "a meta-GGA made for gaps, starting from the crystal as relaxed in r²SCAN+rVV10", "program": "VASP 6.6.1", "settings": {"functional": "TASK"}, "run_in": "TASK", "in_general": "Each meta-GGA is self-consistent on the ground state's structure and magnetic order, without spin–orbit coupling. Against measured gaps, our mean signed errors for s–p semiconductors and for insulators over 4.5 eV were: TASK +0.1 and −0.5 eV, mTASK +0.4 and +0.5, LAK −0.2 and −2.4, HLE17 −0.3 and −1.7, and r²SCAN −0.6 and −2.5. All were low for oxides with empty d shells, and TASK averaged −0.7 in oxides and fluorides. VASP gives the levels, and our own scripts find the band edges. Any check in GPAW calls Libxc through a wrapper of our own for LAK and HLE17, and makes some of its PAW files afresh."}, "values": {"band_gap_in_TASK_in_eV": 3.47, "excess_of_the_least_direct_gap_over_the_band_gap_in_TASK_in_eV": 0}, "structure": {"cell": {"a": 6.538, "c": 9.685}, "sites": [["Na", "2a", 0, 0, 0], ["Na", "2c", 0, 0.5, 0.25], ["Cd", "2b", 0, 0, 0.5], ["Sn", "2d", 0, 0.5, 0.75], ["S", "8g", 0.2122, 0.2657, 0.6243]], "relaxed_in": "r²SCAN+rVV10", "starting_structure": "a calculated one from the Materials Project"}, "notes_on_the_results": {"notes": ["Band gap in TASK, by VASP, on the structure that r²SCAN+rVV10 gave: 3.47 eV, direct, at Γ.", "Band gap in r²SCAN+rVV10 itself, by our DFT code in the ground state: 2.37 eV, direct, at Γ."]}, "run_times": {"this_calculation": ["VASP, TASK ground state and band-edge search (8 atoms, 48 k-points): 2.5 min on 16 vCPUs (AMD EPYC)."]}}